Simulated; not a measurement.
{"formula": "C7H4N2O2S2", "space_group": "P2_1/c", "property": "band gap", "method": {"name": "HSE06, without phonons or spin–orbit coupling, but for the values that name the coupling", "program": "dft", "known_error": ""}, "notes": ["HSE06's band edges were sought on its k-mesh, at points where the ground state's bands lie at or near their edges, and where its own levels pointed to a narrower gap. So a place that symmetry doesn't fix is usually taken from those bands, and is only rough.", "Coordinates of k are in the reciprocal axes of the conventional cell."], "caution": "The crystal's structure or ground state is in some doubt; see the notes after the results.", "structure": {"cell": {"a": 3.806, "b": 25.728, "c": 8.79, "beta": 113.51}, "sites": [["C", "4e", 0.129, 0.168, 0.3615], ["C", "4e", 0.1113, 0.1215, 0.4398], ["C", "4e", 0.1388, 0.583, 0.1497], ["C", "4e", 0.1849, 0.0764, 0.9184], ["C", "4e", 0.0993, 0.6788, 0.3038], ["C", "4e", 0.3665, 0.5925, 0.3162], ["C", "4e", 0.3504, 0.6401, 0.3923], ["H", "4e", 0.1578, 0.5466, 0.0921], ["H", "4e", 0.0813, 0.7159, 0.358], ["H", "4e", 0.2989, 0.1156, 0.5685], ["H", "4e", 0.3103, 0.0233, 0.1124], ["O", "4e", 0.4354, 0.2467, 0.3841], ["O", "4e", 0.3887, 0.6974, 0.8979], ["N", "4e", 0.4093, 0.2068, 0.4562], ["N", "4e", 0.3756, 0.0589, 0.0752], ["S", "4e", 0.1332, 0.5427, 0.7372], ["S", "4e", 0.3236, 0.1399, 0.901]], "relaxed_in": "r²SCAN+rVV10", "starting_structure": "a measured one from the Crystallography Open Database"}, "values": {"band_gap_eV": 2.94, "gap_type": "indirect", "valence_top_at": "near k = (0.17, 0, −0.06)", "conduction_bottom_at": "zone-boundary point k = (0.5, 0, 0)", "least_direct_gap_eV": 3.0, "least_direct_gap_at": "near k = (0.17, 0, −0.06)", "band_gap_with_spin_orbit_eV": 2.94}, "ground_state": {"method": "r²SCAN+rVV10", "program": "dft", "energy_above_hull_meV_per_atom": 376, "band_gap_eV": 2.22, "magnetic_order": "none"}, "notes_on_the_results": {"notes": ["Spin–orbit coupling doesn't change the gap in r²SCAN on this structure, and so is taken not to change HSE06's.", "The remaining notes are on the crystal's structure and ground state.", "The crystal's relaxation moved far from the starting structure."]}, "run_times": {"this_property": ["HSE06 single point with band energies (68 atoms, 15 k-points, bands at 9 k-points): 70 s on 32 vCPUs (Intel Xeon).", "r²SCAN single point, 2 runs (68 atoms): 24 s (18 k-points) and 48 s (48 k-points) on 16 vCPUs (Intel Xeon).", "r²SCAN single point with band energies, 3 runs (68 atoms, 18 k-points): from 24 s (bands at 20 k-points) to 69 s (bands at 65 k-points) on 16 vCPUs (Intel Xeon), summing to 2.4 min.", "r²SCAN+SOC single point with band energies (68 atoms, 18 k-points, with a search for the band edges over many further k-points): 49 s on 16 vCPUs (Intel Xeon).", "Together these used 1.8 vCPU-hours.", "Of these, the runs added for a study of the band edges with spin–orbit coupling (methods run: r²SCAN, r²SCAN+SOC) used 71 vCPU-minutes.", "A calculation may also rest on runs that weren't added for it."]}}